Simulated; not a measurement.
{"formula": "Fe3O3(PO4)", "space_group": "R3m", "property": "electric field gradients and quadrupole couplings", "method": {"name": "r²SCAN+U (U = 2.5 eV on Fe)", "program": "dft", "known_error": "In our tests on 74 crystals, none a known magnet or with a U, 83 quadrupole couplings lay typically 10% from the measured ones, but small ones can be far off, and in four salts with nearly degenerate d orbitals Fe's Mössbauer splittings were mostly 1.6 to 3 times too large."}, "notes": ["The gradients are for atoms at rest. Vzz is the tensor's principal value of largest size. A coupling is the size of eQVzz/h, for the isotope's tabulated quadrupole moment Q (Stone, IAEA, INDC(NDS)-0833, 2021). A site's number counts its element's sites in the structure's order.", "The gradients are those of the magnetic state, whose order, uneven filling of the orbitals or slight distortion can give a site a gradient or an asymmetry that the structure's symmetry forbids. Where it makes a site's atoms differ, the largest is given. An NQR line leaves out the hyperfine field of that order, which would split it.", "The remaining notes are on the crystal's structure and ground state.", "In our tests on oxides, the gap in r²SCAN with a U missed measured ones by 0.5 eV on average, and was about as often too wide as too narrow.", "r²SCAN+U can choose the wrong magnetic order, or give one to a crystal that really has none."], "structure": {"cell": {"a": 8.03, "c": 6.871}, "sites": [["Fe", "9b", 0.1298, 0.8702, 0], ["P", "3a", 0, 0, 0.5922], ["O", "3a", 0, 0, 0.8223], ["O", "9b", 0.2066, 0.7934, 0.7745], ["O", "9b", 0.2283, 0.7717, 0.1966]], "relaxed_in": "r²SCAN+U (U = 2.5 eV on Fe)", "starting_structure": "a measured one from the Crystallography Open Database"}, "values": {"sites": {"Fe": {"Vzz_1e21_V_per_m2": -6.41, "asymmetry": 0.02}, "P": {"Vzz_1e21_V_per_m2": 2.15, "asymmetry": 0.0}, "O1": {"Vzz_1e21_V_per_m2": 8.58, "asymmetry": 0.0, "Vzz_axis": "along c (towards a neighbouring P)", "isotope": "17O", "quadrupole_coupling_size_MHz": 5.31, "highest_NQR_line_MHz": 1.59}, "O2": {"Vzz_1e21_V_per_m2": -4.98, "asymmetry": 0.29, "Vzz_axis": "at 84° to its shortest bond (to Fe)", "isotope": "17O", "quadrupole_coupling_size_MHz": 3.08, "highest_NQR_line_MHz": 0.911}, "O3": {"Vzz_1e21_V_per_m2": 10.0, "asymmetry": 0.14, "Vzz_axis": "towards a neighbouring P", "isotope": "17O", "quadrupole_coupling_size_MHz": 6.21, "highest_NQR_line_MHz": 1.85}}}, "ground_state": {"method": "r²SCAN+U", "program": "dft", "energy_above_hull_meV_per_atom": 6, "magnetic_order": "antiferromagnetic"}, "notes_on_the_results": {"notes": ["By Löwdin's projections, O1's p orbital along the axis of Vzz holds 1.58 electrons, and the two across it 1.80 each on average; O2's p orbital along the axis of Vzz holds 1.81 electrons, and the two across it 1.70 each on average; O3's p orbital along the axis of Vzz holds 1.58 electrons, and the two across it 1.80 each on average. These counts move charge from anions to cations, so they compare only between sites with like neighbours, and to about 0.03 electron. They can explain a change of tens of percent in a gradient, but no smaller one."]}, "run_times": {"this_property": ["r²SCAN+U single point with electric field gradients (22 atoms, 175 k-points, spin-polarised): 24 s on 16 vCPUs (Intel Xeon).", "r²SCAN+U single point (22 atoms, 175 k-points, spin-polarised): 13 s on 16 vCPUs (AMD EPYC).", "Together these used 9.9 vCPU-minutes."]}}